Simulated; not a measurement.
{"formula": "BaAu5", "space_group": "P6/mmm", "property": "phonon-limited electrical resistivity", "method": {"name": "Harmonic phonons and their coupling to the electrons by linear response in r²SCAN, without spin–orbit coupling, and then the Boltzmann equation, whose result our own script scales to the converged plasma energy", "program": "dft", "known_error": "In our tests it gave 0.35 to 1.6 times the measured resistivities of 37 compounds, and typically 0.85 times."}, "notes": ["The mesh of phonons stands for a supercell 12 Å wide. The electrons' smearing of 0.4 eV, with which the phonons were calculated, can hide a weak charge-density wave. For the sums over the Fermi surface, the phonons and their coupling were interpolated onto a much denser mesh.", "The resistivity that is given without an axis is the inverse of the conductivity's mean over directions, the mean free path is a mean too, and the plasma energy a root mean square.", "In our tests on 20 superconductors, λ in r²SCAN was typically 1.5 times the value inferred from experiment."], "caution": "Some of these results are doubtful; see the notes after them.", "values": {"resistivity_300K_microohm_cm": 28, "resistivity_by_axis_300K_microohm_cm": {"a": 42, "c": 16}, "resistivity_rise_300K_percent_per_K": 0.34, "resistivity_77K_microohm_cm": 6.4, "resistivity_of_8nm_wire_along_best_of_three_axes_300K_microohm_cm": 24, "current_weighted_mean_free_path_300K_nm": 5.3, "drude_lifetime_300K_fs": 5.6, "electronic_thermal_conductivity_by_wiedemann_franz_300K_W_per_m_K": 27, "plasma_energy_eV": 5.6, "plasma_energy_by_axis_eV": {"a": 4.5, "c": 7.4}, "root_mean_square_fermi_speed_1e6_m_per_s": 0.73, "states_of_both_spins_at_fermi_level_per_eV_per_atom": 0.5, "electron_phonon_coupling_lambda": 0.71, "transport_electron_phonon_coupling": 0.74, "phonon_energy_below_which_half_of_the_transport_coupling_lies_meV": 5.8, "phonon_energy_below_which_half_of_the_resistivity_at_77K_lies_meV": 5.7}, "structure": {"cell": {"a": 5.829, "c": 4.538}, "sites": [["Ba", "1a", 0, 0, 0], ["Au", "2c", "1/3", "2/3", 0], ["Au", "3g", 0.5, 0, 0.5]], "relaxed_in": "r²SCAN", "starting_structure": "a measured one from the Crystallography Open Database"}, "ground_state": {"method": "r²SCAN", "program": "dft", "energy_above_hull_meV_per_atom": 0, "magnetic_order": "none"}, "notes_on_the_results": {"notes": ["In μΩ cm, the resistivity is 1207 times the transport coupling, λ_tr, over the square of the plasma energy in eV, times 0.99 for how fully 300 K excites the phonons, and times 0.99 for the rest: the current favours the states that scatter least, and the bands change within kT of the Fermi level. The rise with temperature and the value at 77 K are by Ziman's formula, which at 77 K lay 10 to 80% above the full Boltzmann equation in our tests.", "The wire is a square one along c, the best of three directions at right angles, whose walls scatter every electron diffusely. Wires in other directions may differ: in our two tests on cubic metals, they gave up to 7% more in NiAl, and about twice as much in ReO₃.", "The mean free path isn't scaled to the converged plasma energy, and its convergence with the mesh for the Fermi surface wasn't checked. With an eighth of the points on the mesh for the Fermi surface, the resistivity comes out within 1%, and the wire's differs by under 1%. The full mesh's density of states is within 3% of the converged one. The phonons' own mesh wasn't refined. At q = (0, 0, 0.5) and q = (0.5, 0, 0.5) in the reciprocal axes of the cell that is given, where a distortion would double the primitive cell, the phonons are merely interpolated, so an instability there could be missed.", "The Fermi level lies on a narrow peak, where the density of states is 25% above its mean over about 0.2 eV either way. The smeared phonons don't feel that peak, and scattering would wash it out, so λ may be too high. Spin–orbit coupling is left out, which may matter with Au."]}, "run_times": {"this_property": ["r²SCAN single point, 2 runs (6 atoms): 4 s (80 k-points) and 14 s (891 k-points) on 4 vCPUs (Intel Xeon).", "r²SCAN relaxation (6 atoms, 392 k-points, 3 steps): 13 s on 4 vCPUs (Intel Xeon).", "r²SCAN DFPT electron–phonon coupling with its ground state, Boltzmann resistivity and Eliashberg equations (6 atoms, 324 k-points, 12-point q-mesh, 6,144-point fine k- and q-mesh): 4.1 min on 60 vCPUs (AMD EPYC).", "Together these used 4.1 vCPU-hours."]}}